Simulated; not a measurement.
{"formula": "Ga2Sn", "space_group": "I4/mmm", "property": "relaxed structure and formation energy", "method": {"name": "r²SCAN", "program": "dft", "known_error": "On alloys and other crystals with few anions or none in our tests, it missed measured formation enthalpies by 0.05 eV per atom and volumes by 1.5% on average. Its competing phases and elements may have used any of our builds. Put on one zero, their energies agreed within 0.13 meV per atom in nine of ten, but about one magnetic run in fifty ended in another state."}, "notes": ["A learned potential took the relaxation's first steps, and DFT finished it. No distortion of lower symmetry was looked for, except any that an order of spins or orbitals brings, so the crystal may be unstable against one.", "The values with spin–orbit coupling rest on a further run, with no atom moved. All the others leave it out.", "The hull is built from a list of measured and predicted phases of these elements, in the same method. Most of those were relaxed by a learned potential and then loosely by DFT, which in a few left the potential's cell as it was.", "The states at the Fermi level are averaged over about 0.1 eV.", "The formation energy is relative to α-Ga and grey Sn.", "r²SCAN puts grey tin, the reference for Sn, about 0.1 eV per atom too far below white tin, the metal (against the real difference in Mehl et al., arXiv:2010.07168). So a metal's formation energy can be about 0.1 eV too high for each Sn atom, as our fit to measured intermetallics also finds, with a wide scatter. That changes its energy above the hull only where elemental Sn is a competing phase."], "caution": "Some of these results are doubtful; see the notes after them.", "values": {"formation_energy_eV_per_atom": 0.199, "energy_above_hull_meV_per_atom": 199, "cohesive_energy_eV_per_atom": 2.78, "band_gap_eV": 0.0, "states_at_fermi_level_per_eV_per_atom": 0.39, "unenhanced_sommerfeld_coefficient_mJ_per_K2_per_mol_of_atoms": 0.93, "density_g_per_cm3": 6.75, "volume_Å3_per_atom": 21.17, "magnetic_order": "none", "formation_energy_with_spin_orbit_eV_per_atom": 0.201, "band_gap_with_spin_orbit_eV": 0.0, "states_at_fermi_level_with_spin_orbit_per_eV_per_atom": 0.4, "dimensions_of_bonding": 3, "is_polar": false, "nearest_neighbours_Å": {"Ga–Ga": 2.85, "Ga–Sn": 3.15}, "neighbours": {"Ga": "8 Ga (4 at 2.85 and 4 at 3.26 Å) and 4 Sn at 3.15 Å [cuboctahedron]", "Sn": "8 Ga at 3.15 Å and 4 Sn at 3.26 Å [cuboctahedron]"}, "lowest_mixture_of_other_formulas": [{"formula": "Ga", "share_of_atoms": 0.667}, {"formula": "Sn", "share_of_atoms": 0.333}], "energy_above_that_mixture_meV_per_atom": 199}, "structure": {"cell": {"a": 3.263, "c": 11.927}, "sites": [["Ga", "4e", 0, 0, 0.3201], ["Sn", "2a", 0, 0, 0]], "relaxed_in": "r²SCAN", "before_relaxation": {"source": "a calculated one from the Alexandria database", "space_group": "I4/mmm", "cell": {"a": 3.54, "c": 10.518}, "sites": [["Ga", "4e", 0, 0, 0.318], ["Sn", "2a", 0, 0, 0]]}}, "notes_on_the_results": {"notes": ["In a separate calculation of its elastic constants at 0 K, a strain lowered the structure's energy, so it came out mechanically unstable. These values are for it undistorted.", "The crystal's relaxation moved far from the starting structure.", "Another structure of this formula, one from Alexandria in space group I4/mmm too, with much the same sites, lies 15 meV per atom above the crystal.", "No moments survive from a start with parallel spins."]}, "run_times": {"relaxation_and_ground_state": ["The learned potential PET-MAD, first guess at the structure, which DFT may not use (3 atoms): 14 s on 4 vCPUs (AMD EPYC).", "r²SCAN single point, 3 runs (3 atoms): from 4 s (147 k-points, spin-polarised) to 6 s (512 k-points, spin-polarised, light settings) on 4 vCPUs (AMD EPYC), summing to 15 s.", "r²SCAN relaxation (3 atoms, 576 k-points, 9 steps): 10 s on 4 vCPUs (AMD EPYC).", "r²SCAN relaxation (3 atoms, 4,000 k-points, 13 steps): 17 s on 16 vCPUs (AMD EPYC).", "r²SCAN single point with band energies (3 atoms, 800 k-points, bands at 278 k-points): 14 s on 4 vCPUs (AMD EPYC).", "r²SCAN single point with density of states (3 atoms, 3,087 k-points): 13 s on 4 vCPUs (AMD EPYC).", "r²SCAN+SOC single point with density of states (3 atoms, 3,087 k-points): 11 s on 16 vCPUs (AMD EPYC).", "Together these used 12 vCPU-minutes."]}}